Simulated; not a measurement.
{"material": "A free film of cubic P-43m (the rhombohedral R3m phase before any strain) HfO2 with (111) faces, 5 layers of cations thick, at its crystal's own lattice, bare", "series": ["A free film of HfO2 with faces that come from the fluorite cube's {111}, 5 layers of cations thick, at its crystal's own lattice, bare. What changes is the phase and its face.", "A free film of HfO2, about 1.5 nm thick, at its crystal's own lattice, bare. What changes is the phase and its face.", "A free film of a compound in the phase cubic P-43m (the rhombohedral R3m phase before any strain) with (111) faces, 5 layers of cations thick, at its crystal's own lattice, bare. What changes is the compound.", "A free film of cubic P-43m (the rhombohedral R3m phase before any strain) HfO2 with (111) faces, at its crystal's own lattice, bare. What changes is the thickness.", "A free film of cubic P-43m (the rhombohedral R3m phase before any strain) HfO2 with (111) faces, 5 layers of cations thick, bare. What changes is the strain.", "A free film of cubic P-43m (the rhombohedral R3m phase before any strain) HfO2 with (111) faces, 5 layers of cations thick, at its crystal's own lattice, with both faces ended alike. What changes is the ending."], "method": "Plane-wave PAW DFT in VASP 6.6.1, with static nuclei and a 600 eV cutoff, on a neutral periodic film of Hf20O40 with 14 Å of vacuum and a dipole correction. It was cut from the crystal's r²SCAN+rVV10 structure (indexed on a cell of 5.063, 5.063 and 5.063 Å at 90.0°, 90.0° and 90.0°), with a face of 7.160 × 7.160 Å at 60.0°. Energies are on a 1×2 k-mesh that is shifted off Γ. Levels are on a 2×2 one with Γ, which can miss a band's edge, and so are HSE06's energies, as differences from r²SCAN+rVV10's. One-shot HSE06 is HSE06's energy and levels on r²SCAN+rVV10's orbitals, without self-consistency. There is no vibrational energy, substrate or electrode. The learned potential PET-MAD, with an electrostatic term of ours, relaxed 498 arrangements of a face on 1 cut between the layers of cations, with the inside held, and then 25 whole films. It also relaxed 5 starts made from the forms that like films take at another thickness or strain, in a smaller cell or in a like compound. With steps from PET-MAD, r²SCAN+rVV10 relaxed 6 structures, and this is the lowest that keeps the phase. The others ended -0.18, -0.18, -0.18, -0.18 and -0.52 eV from it. No larger cell was searched, and no other phase unless this film or a like one fell into it. It was held to the symmetry that it was cut with. The other functionals' values are single points on that structure and on its crystal's. By our own marks, a film keeps its phase if at most a twentieth of its middle layers' bonds break, as few are new, and as vectors they lie within 0.11 Å of the crystal's on average. A bond that moves by over 1.2 Å counts as broken.", "known_errors": ["r²SCAN+rVV10's bare surface energies, as means over Wulff shapes, against 17 measured on oxides, nearly all by calorimetry on powders: 28% off on average (our mark is 25%), and 7 are too large in size; the changes between them are 79% off (mark 50%), and 37 of 49 go the right way. This missed our marks. The measurements disagree too: monoclinic ZrO2 has 3.45 J/m² by its heat of solution (Radha et al., 2009), and 1.93 by that of adsorbing water (Drazin and Castro, 2015).", "r²SCAN+rVV10's shifts of the outer atoms, against 18 from diffraction on TiO2, Al2O3, MgO and ZnO: 64% off on average (our mark is 40%), and 12 are too large in size; 16 of 18 have the right sign. This missed our marks.", "The crystals' ionisation energies in HSE06, one-shot or self-consistent, against 9 from photoemission on oxides and GaN: 7% off on average (our mark is 10%), and 3 are too large in size; the changes between them are 71% off (mark 50%), and 24 of 27 go the right way. This missed our marks.", "A search with twice the effort, from another seed, found a lower form, by over 0.02 J/m², in 0 of 40 bare films that keep their phase. The largest gain was 0.00 J/m², or 0% of their mean surface energy.", "The records give the forms so found, but a film with no such start may have missed as much.", "In PBEsol, Quantum ESPRESSO's energies for each area differ from VASP's by 1.1% on average, in 82 of our bare films.", "On average over the 348 of our bare HfO2 films that had both, one-shot HSE06 differs from self-consistent HSE06 by 0.3% in the energy for each area, +0.05 eV (+0.6%) in the ionisation energy and +0.13 eV (+2.5%) in the gap.", "Another code, our DFT code, with its own PAW files, puts the polar, antipolar and tetragonal crystals' r²SCAN+rVV10 energies over the monoclinic's within 2.1 meV per cation of VASP's, and within 3.5%."], "thickness_at_the_crystal's_density_nm": 1.46, "r²SCAN+rVV10_phase": "Of the 64 bonds that its middle has as cut, it has broken 0, and it has made 0 new. As vectors they lie 0.02 Å from the crystal's. The coordination there is 7.3. So it keeps its phase, but only while its symmetry is held. Without its symmetry, the lowest film that was found lies 0.52 eV a cell (26 meV per cation) lower in r²SCAN+rVV10, at the same lattice. Of the 64 bonds that that one's middle has as cut, it has broken 8, and it has made 0 new. As vectors they lie 0.53 Å from the crystal's. The coordination there is 6.7. So it has left its phase, as it was cut. Of the compound's crystals that we calculated, each turned and strained to fit, the nearest to its middle is polar orthorhombic (Pca2₁), with the atoms a root-mean-square 0.07 Å off, and the next is rhombohedral (R3), at 0.25 Å.", "energies": {"about": "The film's energy over that of its crystal, for the area of its two faces, so it's their mean.", "surface_energy_J_per_m2": {"r²SCAN+rVV10": 1.484, "r²SCAN": 1.236, "PBEsol": 1.176, "LDA": 1.423, "one-shot HSE06": 1.124, "spread_as_percent_of_the_main_value": 24}, "the_compound's_usual_phase": "monoclinic (P2₁/c)", "the_film's_energy_over_that_phase's_crystal_meV_per_cation": {"r²SCAN+rVV10": 563.3, "r²SCAN": 518.9, "PBEsol": 481.8, "LDA": 522.0, "one-shot HSE06": 496.3}, "its_own_crystal's_part_of_that_meV_per_cation": {"r²SCAN+rVV10": 152.1, "r²SCAN": 176.4, "PBEsol": 155.8, "LDA": 127.7, "one-shot HSE06": 184.8}}, "r²SCAN+rVV10_stress": {"about": "The film's stress beyond its crystal's, as the mean of its two faces. It's positive where a face would shrink, and x is along the cell's first axis.", "surface_stress_N_per_m": {"xx": 5.99, "yy": 5.98, "xy": -0.01}}, "levels_eV": {"the_top's_vacuum_over_the_bottom's": {"r²SCAN+rVV10": 0.05, "r²SCAN": 0.05, "PBEsol": 0.05, "LDA": 0.05}, "about_the_edges": "Against the vacuum beside each face. The film's own edges are its last filled and first empty levels, wherever in the film they lie. The crystal's edges are those of the bulk, placed by the mean potential at the middle layers' cations, so they leave out surface states and confinement.", "the_film's_own_edges": {"r²SCAN+rVV10": {"top": {"ionisation_energy": 7.08, "electron_affinity": 2.65}, "bottom": {"ionisation_energy": 7.03, "electron_affinity": 2.6}, "gap": 4.43}, "one-shot HSE06": {"top": {"ionisation_energy": 7.84, "electron_affinity": 2.16}, "bottom": {"ionisation_energy": 7.79, "electron_affinity": 2.11}, "gap": 5.68}}, "the_crystal's_edges": {"r²SCAN+rVV10": {"top": {"ionisation_energy": 7.73, "electron_affinity": 2.83}, "bottom": {"ionisation_energy": 7.68, "electron_affinity": 2.78}, "gap": 4.9}, "one-shot HSE06": {"top": {"ionisation_energy": 8.43, "electron_affinity": 2.34}, "bottom": {"ionisation_energy": 8.38, "electron_affinity": 2.29}, "gap": 6.09}}}, "r²SCAN+rVV10_structure": {"about": "Coordinations are Hoppe's effective ones, with their weighted bond lengths. An anion's charge is Bader's, with its hydrogens'. A face's anions are those down to 1.2 Å under its outer layer of cations.", "space_group_within_0.05_A": "P3m1", "its_cut_leaves_two_like_faces": false, "the_crystal": {"coordination": 7.3, "bond_A": 2.161, "bader_charge_e": 2.68, "anions": ["8 O on 4 cations at 2.20 Å, -1.34 e"]}, "layers_of_cations_from_the_top": {"coordination": [6.5, 7.4, 7.3, 7.4, 6.6], "bond_A": [2.168, 2.161, 2.164, 2.163, 2.17], "bader_charge_e": [2.67, 2.69, 2.69, 2.69, 2.67]}, "spacings_between_them_A": [2.875, 2.925, 2.923, 2.871], "their_changes_from_the_crystal's_percent": [-1.7, 0.1, 0.0, -1.8], "each_face's_anions_and_any_foreign_ones_inside": {"top": ["4 O on 3 cations at 2.21 Å, -1.35 e", "4 O on 4 cations at 2.19 Å, -1.34 e"], "bottom": ["4 O on 3 cations at 2.21 Å, -1.35 e", "4 O on 4 cations at 2.18 Å, -1.34 e"]}, "cell_A": [[7.16, 0.0, 0.0], [3.58, 6.201, 0.0], [0.0, 0.0, 27.3]], "fractional_positions": {"O": "0.6667 0.6667 0.7439; 0.1578 0.1578 0.7376; 0.1578 0.6844 0.7376; 0.6844 0.1578 0.7376; 0.3333 0.3333 0.6906; 0.8190 0.8190 0.6814; 0.8190 0.3620 0.6814; 0.3620 0.8190 0.6814; 0.0000 0.0000 0.6383; 0.4886 0.4886 0.6305; 0.4886 0.0229 0.6305; 0.0229 0.4886 0.6305; 0.6667 0.6667 0.5860; 0.1510 0.1510 0.5760; 0.1510 0.6981 0.5760; 0.6981 0.1510 0.5760; 0.3333 0.3333 0.5316; 0.8209 0.8209 0.5227; 0.8209 0.3581 0.5227; 0.3581 0.8209 0.5227; 0.0000 0.0000 0.4790; 0.4833 0.4833 0.4690; 0.4833 0.0334 0.4690; 0.0334 0.4833 0.4690; 0.6667 0.6667 0.4237; 0.1552 0.1552 0.4159; 0.1552 0.6896 0.4159; 0.6896 0.1552 0.4159; 0.3333 0.3333 0.3701; 0.8190 0.8190 0.3621; 0.8190 0.3621 0.3621; 0.3621 0.8190 0.3621; 0.0000 0.0000 0.3178; 0.4891 0.4891 0.3112; 0.4891 0.0217 0.3112; 0.0217 0.4891 0.3112; 0.6667 0.6667 0.2615; 0.1554 0.1554 0.2561; 0.1554 0.6892 0.2561; 0.6892 0.1554 0.2561", "Hf": "0.0000 0.0000 0.7131; 0.9950 0.5025 0.7098; 0.5025 0.9950 0.7098; 0.5025 0.5025 0.7098; 0.3333 0.3333 0.6067; 0.3312 0.8344 0.6049; 0.8344 0.3312 0.6049; 0.8344 0.8344 0.6049; 0.6667 0.6667 0.4984; 0.6652 0.1674 0.4981; 0.1674 0.6652 0.4981; 0.1674 0.1674 0.4981; 0.0000 0.0000 0.3920; 0.9990 0.5005 0.3908; 0.5005 0.9990 0.3908; 0.5005 0.5005 0.3908; 0.3333 0.3333 0.2875; 0.3289 0.8355 0.2854; 0.8355 0.3289 0.2854; 0.8355 0.8355 0.2854"}}, "run_times": ["a crystal's r²SCAN+rVV10 relaxation in VASP, with steps from PET-MAD, 6 runs (12 atoms): 264 to 519 s each on 8 vCPUs (AMD EPYC).", "a search of the faces with the learned potential PET-MAD, 2 runs (60 atoms): 529 to 755 s each on 16 vCPUs (AMD EPYC).", "a film's r²SCAN+rVV10 relaxation in VASP, with steps from PET-MAD, 8 runs (60 atoms): 818 to 2,257 s each on 16 vCPUs (AMD EPYC, Intel Xeon).", "relaxations with the learned potential PET-MAD (60 atoms): 122 s on 8 vCPUs (AMD EPYC).", "a film's single points in VASP, in r²SCAN+rVV10, r²SCAN, PBEsol and the LDA, with Bader's charges by critic2 (60 atoms): 945 s on 16 vCPUs (AMD EPYC).", "a film's one-shot HSE06 single point in VASP, after one in r²SCAN+rVV10 (60 atoms): 1,663 s on 16 vCPUs (Intel Xeon).", "a crystal's single points in VASP, in r²SCAN+rVV10, r²SCAN, PBEsol and the LDA, with Bader's charges by critic2, 2 runs (12 atoms): 249 to 277 s each on 8 vCPUs (AMD EPYC).", "a crystal's one-shot HSE06 single point in VASP, after one in r²SCAN+rVV10, 3 runs (12 atoms): 135 to 213 s each on 8 vCPUs (AMD EPYC).", "a crystal's r²SCAN+rVV10 relaxation in VASP, with steps from PET-MAD, 3 runs (12 to 24 atoms): 415 to 482 s each on 16 vCPUs (AMD EPYC).", "a crystal's single points in VASP, in r²SCAN+rVV10, r²SCAN, PBEsol and the LDA, with Bader's charges by critic2 (12 atoms): 176 s on 16 vCPUs (AMD EPYC)."]}